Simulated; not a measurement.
{"formula": "Y2CrC2", "space_group": "C2/m", "property": "magnetic ground state among collinear orders", "method": {"name": "r²SCAN", "program": "dft", "known_error": "On metals of V to Ni other than oxides and halides in our tests, it told rightly whether a magnet has a net moment or is an antiferromagnet in 82 of 96, made strong magnets' net moments 14% too large on average, and gave moments to 13 of 22 that have no magnetic order. Its competing phases and elements may have used any of our builds. Put on one zero, their energies agreed within 0.13 meV per atom in nine of ten, but about one magnetic run in fifty ended in another state."}, "notes": ["The moments are spins alone, and a site's is that within a sphere whose radius is about 0.4 of its atom's shortest bond.", "A label such as Y1 counts that element's sites, in the structure's order.", "r²SCAN puts the magnetic metals Cr, Fe and Co too low in energy beside many of their compounds, so one that has been made can seem unstable, most of all where that element is among its competing phases.", "Plain r²SCAN's moments in the antiferromagnetic metals that we tested were about right where the measured ones are large, but 1 to 2 μB too high where those are about 2 μB or less. Plain r²SCAN also gives moments, small or large, to many metals that have no magnetic order."], "caution": "Some of these results are doubtful; see the notes after them.", "structure": {"cell": {"a": 11.028, "b": 5.095, "c": 6.655, "beta": 119.13}, "sites": [["Y", "4i", 0.0323, 0, 0.2749], ["Y", "4i", 0.3201, 0, 0.8804], ["Cr", "4i", 0.3682, 0, 0.3715], ["C", "4i", 0.1916, 0, 0.1238], ["C", "4i", 0.4903, 0, 0.7117]], "relaxed_in": "r²SCAN", "starting_structure": "a calculated one from the Alexandria database"}, "values": {"magnetic_order": "antiferromagnetic", "kind_of_order_is_decided_in_this_method": true, "net_moment_μB_per_formula_unit": 0.0, "site_moments_μB": {"Y1": [0.07, -0.07], "Y2": [0.04, -0.04], "Cr": [1.03, -1.03], "C1": [0.11, -0.11], "C2": [0.13, -0.13]}, "list_of_orders": [{"order": "the ground state's order (spins opposed in none of the Cr–Cr pairs at 2.55 Å, all at 4.55 Å, all at 5.01 Å and none at 6.66 Å)", "energy_meV_per_magnetic_atom": -28}, {"order": "spins opposed in none of the Cr–Cr pairs at 2.55 Å, all at 4.55 Å, none at 5.01 Å and all at 6.66 Å", "energy_meV_per_magnetic_atom": -26}, {"order": "spins opposed in none of the Cr–Cr pairs at 2.55 Å, none at 4.55 Å, all at 5.01 Å and all at 6.66 Å", "energy_meV_per_magnetic_atom": -6.6}, {"order": "parallel spins", "energy_meV_per_magnetic_atom": 0}, {"order": "spins opposed in all of the Cr–Cr pairs at 2.55 Å, none at 4.55 Å, all at 5.01 Å and all at 6.66 Å (0.5 μB on Cr)", "energy_meV_per_magnetic_atom": 73}]}, "ground_state": {"method": "r²SCAN", "program": "dft", "energy_above_hull_meV_per_atom": 49}, "notes_on_the_results": {"notes": ["By their coarse meshes of k-points, the list's energies can be several meV off.", "Spins are parallel out to 2.56 Å, and opposed in all of the Cr–Cr pairs at 4.53 Å and in all at 5.02 Å. The spins form alternating (1 0 −1) layers, 3.3 Å apart.", "This is the lowest state found from 18 collinear starts. The list's distances and energies, per Cr, are from rougher runs with fewer k-points, on the structure relaxed from parallel spins. With the two compared states relaxed and with the full k-points, this state lies 30 meV per Cr below parallel spins. The list leaves out further states, from +4.7 up."]}}